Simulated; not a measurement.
{"formula": "LaRhZn", "space_group": "C2/m", "property": "relaxed structure and formation energy", "method": {"name": "r²SCAN", "program": "dft", "known_error": "On alloys and other crystals with few anions or none in our tests, it missed measured formation enthalpies by 0.05 eV per atom and volumes by 1.5% on average. Its competing phases and elements may have used any of our builds. Put on one zero, their energies agreed within 0.13 meV per atom in nine of ten, but about one magnetic run in fifty ended in another state."}, "notes": ["A learned potential took the relaxation's first steps, and DFT finished it. No distortion of lower symmetry was looked for, except any that an order of spins or orbitals brings, so the crystal may be unstable against one.", "The hull is built from a list of measured and predicted phases of these elements, in the same method. Most of those were relaxed by a learned potential and then loosely by DFT, which in a few left the potential's cell as it was.", "In our tests the cohesive energies of 22 transition metals missed by 0.4 eV per atom on average, and a compound carries its elements' errors in proportion.", "The states at the Fermi level are averaged over about 0.1 eV.", "The formation energy is relative to double hcp La, fcc Rh and hcp Zn."], "structure": {"cell": {"a": 10.087, "b": 4.067, "c": 7.332, "beta": 122.7}, "sites": [["La", "4i", 0.0667, 0, 0.3069], ["Rh", "4i", 0.3408, 0, 0.3153], ["Zn", "4i", 0.3079, 0, 0.9301]], "relaxed_in": "r²SCAN", "before_relaxation": {"source": "a calculated one from the Alexandria database", "space_group": "C2/m", "cell": {"a": 10.204, "b": 4.107, "c": 7.344, "beta": 123.19}, "sites": [["La", "4i", 0.0642, 0, 0.3088], ["Rh", "4i", 0.3419, 0, 0.3166], ["Zn", "4i", 0.313, 0, 0.9281]]}}, "values": {"formation_energy_eV_per_atom": -0.653, "energy_above_hull_meV_per_atom": 51, "cohesive_energy_eV_per_atom": 4.27, "band_gap_eV": 0.0, "states_at_fermi_level_per_eV_per_atom": 0.57, "unenhanced_sommerfeld_coefficient_mJ_per_K2_per_mol_of_atoms": 1.33, "density_g_per_cm3": 8.06, "volume_Å3_per_atom": 21.09, "magnetic_order": "none", "dimensions_of_bonding": 3, "is_polar": false, "nearest_neighbours_Å": {"Rh–Zn": 2.59, "La–Rh": 2.73}, "neighbours": {"La": "5 Rh (1 at 2.73, 2 at 3.08 and 2 at 3.14 Å), 5 Zn (1 at 3.19, 2 at 3.28 and 2 at 3.34 Å) and 4 La (1 at 3.73, 2 at 3.81 and 1 at 3.94 Å) [1 more Zn at 3.85 Å]", "Rh": "3 Zn (2 at 2.59 and 1 at 2.66 Å), 5 La (1 at 2.73, 2 at 3.08 and 2 at 3.14 Å) and 1 Rh at 2.87 Å", "Zn": "3 Rh (2 at 2.59 and 1 at 2.66 Å), 2 Zn at 2.80 Å and 5 La (1 at 3.19, 2 at 3.28 and 2 at 3.34 Å)"}, "lowest_mixture_of_other_formulas": [{"formula": "LaRhZn2", "space_group": "Pnma", "share_of_atoms": 0.667, "formation_energy_eV_per_atom": -0.626, "structure_is_from": "our own calculations"}, {"formula": "LaRh", "space_group": "P6_3/mmc", "share_of_atoms": 0.333, "formation_energy_eV_per_atom": -0.812, "structure_is_from": "Alexandria"}], "energy_above_that_mixture_meV_per_atom": 36}, "notes_on_the_results": {"notes": ["The crystal lies 51 meV per atom above another structure of this formula, one from the Materials Project in space group Pnma. That structure has a formation energy of −0.704 eV per atom and 20.6 Å³ per atom, and is listed with 24 atoms in its primitive cell. On its own mesh of k-points, that structure's gap is zero in r²SCAN.", "No lower state came from starting with parallel or opposed spins."]}, "run_times": {"relaxation_and_ground_state": ["The learned potential PET-MAD, first guess at the structure, which DFT may not use (6 atoms): 12 s on 4 vCPUs (AMD EPYC).", "r²SCAN single point, 8 runs (6 atoms): from 16 s (72 k-points, spin-polarised) to 46 s (720 k-points) on 4 vCPUs (Intel Xeon), summing to 3.7 min.", "r²SCAN single point, 4 runs (12 atoms, 144 k-points, spin-polarised, light settings): 7 to 13 s each on 16 vCPUs (Intel Xeon), summing to 40 s.", "r²SCAN relaxation, 2 runs (6 atoms): 16 s (300 k-points, 8 steps) and 19 s (720 k-points, 7 steps) on 16 vCPUs (Intel Xeon).", "r²SCAN single point with band energies (6 atoms, 384 k-points, bands at 432 k-points): 12 s on 16 vCPUs (Intel Xeon).", "Together these used 39 vCPU-minutes."]}}